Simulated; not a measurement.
{"formula": "BaWTeO5F2", "space_group": "P2_1/c", "property": "point defect", "of": {"defect": "La on Ba's site"}, "method": {"name": "r²SCAN supercell at one k-point, searched from several starting structures in PBEsol, relaxed in VASP, given its energies by single points in our DFT code, corrected for its size, and set against HSE06's band edges", "program": "VASP 6.6.1 for the supercells' structures, with our DFT code for their energies, our DFT code for the band edges and the permittivity, and pydefect 0.10.1 for the correction", "known_error": "Twenty donors' levels were 0.15 eV from measured ones on average, but the seven deeper than 0.1 eV were 0.4 off and the worst 1.4; formation energies were 0.5 eV off for Schottky and Frenkel pairs, nearly all in halides, and a like calculation of neutral oxygen vacancies was 0.8 eV off. All those tests but the oxygen vacancies' had VASP's energies for the supercells, and not our DFT code's. The cells weren't relaxed again in our DFT code, which would usually change the energies only slightly. A capture's relaxation and emission peak are more sensitive to that."}, "notes": ["Charges from +1 to −1 were calculated, in a supercell of 80 atoms whose images lie 11.0 Å apart. There, at one mean-value k-point, away from Γ, VASP relaxed ten defect structures with PBEsol, and then, with r²SCAN, the best at each charge that the defect held. A relaxation stops, often at its first step in the second functional, once it is predicted to gain under 4 meV more in the first or 8 meV in the second, and that gain is counted. One that runs out of steps may have up to 50 meV left. The size correction (after Kumagai and Oba) uses a static permittivity of 8 to 27 by axis.", "Only the nearest neighbours are listed, so longer bonds may be left out. In such a compound of W, HSE06's gap may be too wide as well as too narrow, and the levels' depths err with it. The edges' error also passes into the formation energies of charged states, and of those with a shallow or localised carrier.", "The remaining notes are on the crystal's structure and ground state.", "In a wide-gap oxide of Ti, V, Nb, Ta, Mo or W, the gap in r²SCAN is typically 0 to 15% below the measured edge of absorption, by our tests."], "caution": "Some of these results are doubtful; see the notes after them.", "structure": {"cell": {"a": 5.488, "b": 9.968, "c": 12.33, "beta": 115.14}, "sites": [["Ba", "4e", 0.0793, 0.044, 0.3378], ["W", "4e", 0.3875, 0.2349, 0.641], ["Te", "4e", 0.4287, 0.6114, 0.5714], ["O", "4e", 0.2657, 0.736, 0.7684], ["O", "4e", 0.2885, 0.0984, 0.15], ["O", "4e", 0.2925, 0.1617, 0.7588], ["O", "4e", 0.2897, 0.5147, 0.408], ["O", "4e", 0.4083, 0.2495, 0.9852], ["F", "4e", 0.0002, 0.6715, 0.9718], ["F", "4e", 0.4163, 0.0309, 0.5999]], "relaxed_in": "r²SCAN", "starting_structure": "a measured one from the Crystallography Open Database"}, "values": {"host_band_gap_eV": 4.53, "stable_charges": [1, 0], "further_charges_may_be_stable": true, "transition_levels": [{"charges": "+1/0", "above_valence_band_eV": 3.27, "below_conduction_band_eV": 1.27, "kind": "electron localised at the defect"}], "formation_energy_with_fermi_level_at_valence_band_top_eV": {"+1": -1.56, "0": 1.71}, "formation_energy_with_fermi_level_in_mid_gap_eV": 0.71, "growth_for_these_energies": {"favours_the_defect": "most", "chemical_potentials_from_elements_at_0_K_eV": {"La": -8.63, "Ba": -6.51}, "in_equilibrium_with": ["elemental Te", "solid TeO₂ from the Materials Project", "solid WO₃ from the Materials Project", "solid LaF₃ from the Materials Project", "solid BaW₂O₆(TeO₃)"]}, "unpaired_electrons": {"+1": 0, "0": 1}, "capture_of_a_carrier": {"charge_before": 0, "captures": "hole", "zero_phonon_line_eV": 3.26, "relaxation_energy_eV": 1.27, "mean_phonon_energy_meV": 66, "huang_rhys_factor": null, "classical_barrier_to_nonradiative_capture_eV": 0.79, "emission_peak_if_radiative_eV": 2.0, "emission_width_at_300_K_eV": 0.74}}, "ground_state": {"method": "r²SCAN", "program": "our DFT code", "energy_above_hull_meV_per_atom": 0, "magnetic_order": "none"}, "notes_on_the_results": {"notes": ["Aligned by the mean electrostatic potential, HSE06's valence-band top lies 0.53 eV below r²SCAN's, and its conduction-band bottom 0.42 eV above r²SCAN's, whose gap is 3.58 eV with the supercell's settings. These values leave out spin–orbit coupling, which narrows the ground state's gap by 0.05 eV. Unless it is said below, a deep level stays put while those edges move, so its depth changes by that edge's shift.", "The formation energies and levels are from single points in our DFT code with r²SCAN, at the same k-point, on the structures that VASP relaxed: the perfect cell's and the defect's at a charge of +1, and also as the trapped electron distorts it. The elements' energies are our DFT code's too, as the chemical potentials are. The structures, the spins, the orbitals that decide which states count and the relaxation that follows a capture are VASP's. So are r²SCAN's own gap and band edges above, and the energy by which the perfect crystal traps a carrier, which therefore compares only roughly with the energies here.", "At the level (+1/0) the electron is localised on a single W (one with 2 F and 4 O neighbours). Its energy is taken from the orbital that it fills, in the distorted cell with that orbital empty, since r²SCAN would spread it out, and moves with the conduction-band bottom from r²SCAN to HSE06. It isn't known whether the defect can turn negative, since no starting structure put a second electron into the first one's distortion.", "At a charge of +1, it has 5 F at 2.32 to 2.77 Å and 4 O at 2.51 to 3.03 Å, where Ba had 5 F at 2.65 to 3.21 Å and 6 O at 2.78 to 3.21 Å (of which 2 O are now 3.56 to 3.66 Å away), and lies 0.4 Å off the site. At a charge of 0 the defect has the localised electron. 72% of its orbital is on one W, with 14% in all on two O nearby. The W's 4 bonds to O, of 1.74 to 2.02 Å, change by between −0.01 and +0.13 Å, and its 2 bonds to F, of 2.14 Å, shorten by 0.01 Å. Another bond of 2.57 Å, between one O and one Te, shortens by 0.42 Å.", "At a charge of 0 the defect can capture a hole from the valence-band top, which frees 3.26 eV. The atoms then move, by 5.3 amu^½ Å in mass-weighted distance, and give 1.27 eV to phonons, so the emission peaks at 2.00 eV. Of that relaxation, 0.35 eV is the correction for the cell's size, mostly for the ions' polarisation beyond it. The motion and its forces are only those within the cell. By the forces that set off that motion, the phonons' mean energy is 66 meV, and so the Huang–Rhys factor is 19. That makes the band 0.68 eV wide at half its height in the cold, and 0.74 eV at 300 K. The two states' parabolas cross 0.79 eV up, which is the classical barrier to capture without light. Any error in HSE06's gap passes into these energies. Stiff modes rule the phonons' mean energy, and far softer ones the atoms' motion, so that Huang–Rhys factor can't be trusted. The hole is taken from its band's edge, though by this method it first traps itself in this crystal, by 0.85 eV, which would lower the zero-phonon line by as much. In our tests in GaN, this method's emission peaks were 0.15 to 0.9 eV too low.", "Where La has a partly filled d or f shell, its levels are less sure, since r²SCAN misplaces such a shell. At a charge of −1 the extra electrons spread widely from each of the search's usual starting structures that settled in PBEsol, whose conduction band lies too low. So four distorted starting structures were relaxed again at a k-point where that band lies 0.10 eV higher. The lowest structure that kept those electrons localised gave no such state back at the usual k-point, with its atoms held. A DX centre isn't ruled out.", "By this method an electron also traps itself in the perfect crystal, by 0.92 eV, so no more than the rest of its depth binds it to the defect.", "F₂ and O₂ are taken as no richer than at 1000 K and 1 bar, and all else is at 0 K. With the Fermi level less than 1.56 eV above the valence-band top its energy is below zero, so it would form until it had pushed the Fermi level back."]}, "run_times": {"this_property": ["Our DFT code, r²SCAN single point (40 atoms, 16 k-points): 24 s on 4 vCPUs (AMD EPYC).", "Our DFT code, HSE06 single point with band energies (40 atoms, 8 k-points, bands at 1 k-point): 5.1 min on 16 vCPUs (AMD EPYC).", "Our DFT code, r²SCAN single point with band energies (40 atoms, 45 k-points, bands at 4 k-points): 18 s on 16 vCPUs (AMD EPYC).", "Our DFT code, r²SCAN DFPT Γ-point phonons, permittivity and Born charges with their ground state (40 atoms, 16 k-points, further k-points of its own for the field's response): 2.2 min on 16 vCPUs (AMD EPYC).", "pydefect, finite-size charge corrections, 19 runs: 2 to 5 s each on 4 vCPUs (AMD EPYC), summing to 57 s.", "Our DFT code, r²SCAN single point, 3 runs (80 atoms, 1 k-point): from 41 s (charged cell) to 2.6 min on 4 vCPUs (Intel Xeon), summing to 4.4 min.", "Our DFT code, r²SCAN single point with band energies (40 atoms, 45 k-points, bands at 12 k-points): 73 s on 4 vCPUs (Intel Xeon).", "Its runs, timed or not, include those on the perfect crystal, and any on an element, but not those behind its hull of competing phases."]}}